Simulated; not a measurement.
{"formula": "Cs2PbBr6", "space_group": "Fm-3m", "property": "spin–orbit splittings at the band edges", "method": {"name": "r²SCAN with spin–orbit coupling", "program": "dft", "known_error": "In our tests on 11 semiconductors with no atom heavier than tellurium, r²SCAN's split-off energies were typically 5% under the measured ones (in Carrier and Wei, arXiv:cond-mat/0403409), while its gaps are usually too narrow, and its spin splittings have had only one test against measurement (Sakano et al., arXiv:1205.3005)."}, "notes": ["The bands, and so the gap, were made self-consistent with spin–orbit coupling, with no atom moved.", "The crystal has an inversion, which with time reversal keeps every level twofold, so no band's spins are split."], "caution": "Some of these results are doubtful; see the notes after them.", "values": {"r²SCAN_gap_without_the_coupling_eV": 0.49, "r²SCAN_gap_with_the_coupling_eV": 0.45, "valence_top_at": "Γ", "conduction_bottom_at": "Γ", "valence_spin_splitting_meV": 0, "valence_spin_splitting_coefficient_α_eV_Å": 0, "conduction_spin_splitting_meV": 0, "conduction_spin_splitting_coefficient_α_eV_Å": 0}, "structure": {"cell": {"a": 10.86}, "sites": [["Cs", "8c", 0.25, 0.25, 0.25], ["Pb", "4a", 0, 0, 0], ["Br", "24e", 0.2499, 0, 0]], "relaxed_in": "r²SCAN+rVV10", "starting_structure": "a calculated one from the Materials Project"}, "ground_state": {"method": "r²SCAN+rVV10", "program": "dft", "energy_above_hull_meV_per_atom": 2, "magnetic_order": "none"}, "notes_on_the_results": {"notes": ["Without the coupling, the valence edge at Γ is a threefold level. With it, the second pair of levels there lies under 1 meV lower than the first, and the third 283 meV lower. The closest fit to one threefold level has a split-off energy of 283 meV. That doesn't count as a value, since without the coupling another level lies 358 meV lower, and the coupling here may be strong enough to mingle the two.", "Without the coupling, the conduction edge isn't a threefold level that lies clear of the other bands, so it gets no split-off energy.", "The remaining notes are on the crystal's structure and ground state.", "In r²SCAN+rVV10, a gap as narrow as this crystal's is often half the real one, or less."]}, "run_times": {"this_property": ["r²SCAN single point, 2 runs (9 atoms): 5 s (3×3×3 k-mesh) and 6 s (5×5×5 k-mesh) on 4 vCPUs (Intel Xeon 6975P-C).", "r²SCAN single point with band energies (9 atoms, 4×4×4 k-mesh, bands at 32 k-points): 2 s on one H100 GPU.", "r²SCAN single point with band energies (9 atoms, 4×4×4 k-mesh, bands at 2 k-points): 7 s on 4 vCPUs (Intel Xeon Platinum 8488C).", "r²SCAN+SOC single point with band energies (9 atoms, 4×4×4 k-mesh, with a search for the band edges over many further k-points): 8 s on 16 vCPUs (Intel Xeon).", "Together these used 3.3 vCPU-minutes and 2 s of an H100."]}}